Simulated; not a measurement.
{"formula": "Bi12TiO20", "space_group": "I23", "property": "spin–orbit splittings at the band edges", "method": {"name": "r²SCAN with spin–orbit coupling", "program": "dft", "known_error": "In our tests on 11 semiconductors with no atom heavier than tellurium, r²SCAN's split-off energies were typically 5% under the measured ones (in Carrier and Wei, arXiv:cond-mat/0403409), while its gaps are usually too narrow, and its spin splittings have had only one test against measurement (Sakano et al., arXiv:1205.3005)."}, "notes": ["The bands, and so the gap, were made self-consistent with spin–orbit coupling, with no atom moved.", "Coordinates of k are in the reciprocal axes of the conventional cell.", "The remaining notes are on the crystal's structure and ground state.", "With spin–orbit coupling a gap in r²SCAN is usually too narrow, so it needn't be nearer the real one than the gap without."], "caution": "The crystal's structure or ground state is in some doubt; see the notes after the results.", "structure": {"cell": {"a": 10.217}, "sites": [["Bi", "24f", 0.0159, 0.1769, 0.3189], ["Ti", "2a", 0, 0, 0], ["O", "8c", 0.1932, 0.1932, 0.1932], ["O", "8c", 0.3967, 0.3967, 0.3967], ["O", "24f", 0.0125, 0.3667, 0.7478]], "relaxed_in": "r²SCAN", "starting_structure": "a calculated one from the Materials Project"}, "values": {"r²SCAN_gap_without_the_coupling_eV": 2.86, "r²SCAN_gap_with_the_coupling_eV": 2.57, "valence_top_at": "near k = (0.02, 0.01, 0.01)", "conduction_bottom_at": "near k = (0.73, 0, 0)", "valence_spin_splitting_meV": 1, "conduction_spin_splitting_meV": 140}, "measured": ["The measured band gap is about 3.1 eV, at room temperature, by optical transmission, on a single crystal, taken here to be of the form with space group I23 (Matusevich, thesis, 2011).", "A measured gap includes the effects of vibrations and of spin–orbit coupling, which usually narrow it, and an optical one is lower again by the exciton's binding. Where the gap is indirect, a value that isn't said to be direct or indirect may be the lowest direct gap.", "Measured: band gap 3.1 eV (sillenite, single crystal)."], "ground_state": {"method": "r²SCAN", "program": "dft", "energy_above_hull_meV_per_atom": 0, "magnetic_order": "none"}, "notes_on_the_results": {"notes": ["Without the coupling, the valence edge at Γ is a threefold level. With it, the second pair of levels there lies under 1 meV lower than the first, and the third 6.4 meV lower. The closest fit to one threefold level has a split-off energy of 6.4 meV. That doesn't count as a value, since without the coupling another level lies only 247 meV beyond it, and may be among those pairs.", "Without the coupling, the conduction edge isn't a threefold level that lies clear of the other bands, so it gets no split-off energy.", "Spins at the valence edge: the band's two branches lie 1.0 meV apart. The edge lies 0.016 Å⁻¹ from Γ, where time reversal makes them meet, and under 1 meV higher than the band there. At Γ the level is fourfold, or nearly, so no one linear coefficient describes it.", "Spins at the conduction edge: the band's two branches lie 142 meV apart. The edge lies 0.167 Å⁻¹ from H, where time reversal makes them meet, and 63 meV lower than the band there. At H the level is fourfold, or nearly, so no one linear coefficient describes it. In the directions that were tried, a step of 0.004 Å⁻¹ parts the two levels nearest the gap as an α of up to 0.26 eV Å would, which doesn't count.", "The remaining notes are on the crystal's structure and ground state.", "The ground state's band edges weren't searched for again with spin–orbit coupling, so its gap with that may be too wide.", "Without spin–orbit coupling, a wide gap in r²SCAN of an oxide of Bi is typically within about 10% of the measured edge of absorption."]}, "run_times": {"this_property": ["r²SCAN+SOC single point with band energies (33 atoms, 3×3×3 k-mesh, with a search for the band edges over many further k-points): 13 min on 16 vCPUs (AMD EPYC)."]}}